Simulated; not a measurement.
{"fragment": "BN", "formula": "BN", "face": "RhAl(110)", "about": "Part of a survey of atoms and small clusters of C, B, Si and P, some with N or O, which a precursor or co-reactant might leave in the thermal atomic layer deposition of RhAl on itself. The slab was cut from the crystal at rev-vdW-DF2's lattice (a = 2.990 Å), and is 6.4 Å thick, with its lowest 50% of atoms held and Al and Rh outermost. In rev-vdW-DF2 it had the lowest surface energy of 8 endings of 5 low-index faces that aren't polar, each in its smallest cell, at chemical potentials midway between those of the film's equilibria with its two neighbouring solids. In rev-vdW-DF2's tests of this slab with Cl, CO and an adatom, a finer k-mesh than the energies' moved an energy of adsorption by up to 0.04 eV (2.3%), a wider cell (where the site was the same) by 0.009 eV (0.5%), and more held layers by 0.06 eV (3.7%), where the percentages are of those energies' mean size.", "method": "Plane-wave PAW DFT. rev-vdW-DF2 made the structures and vibrations, from starts that learned potentials proposed, and r²SCAN+rVV10, optB88-vdW and RPBE are single points on those structures. optB88-vdW is close kin to rev-vdW-DF2, so their agreement shows little, and RPBE has no dispersion, so it binds large fragments too weakly. A star marks what is adsorbed. Each fragment is alone in its cell on a clean face, where a film that grows is crowded and rough. Energies are electronic, with no zero-point energy unless they say so. The slab is Al32Rh32, with its lowest 32 atoms held, in a cell of 1.01 nm² by 20 Å, with a dipole correction. Its k-mesh is 2×2 shifted for structures and 3×3 for energies, which are extrapolated from a Gaussian smearing of 0.2 eV. Each energy had a search for lower electronic states. rev-vdW-DF2's also tested for a magnet, and the other methods have spin only where it found one. Free molecules and solids were relaxed in rev-vdW-DF2 too, in cells and meshes of their own, and each method has one cutoff for them and the slab. Atoms count as bonded within 1.22 times the sum of their covalent radii plus 0.1 Å, and hollows of different stacking aren't told apart. Wavenumbers are with the slab held still, so by the reduced mass the stretch of a bond to one of its atoms is too low, by up to about half where that atom is much the lighter.", "search": "The learned potential PET-MAD relaxed 40 starts, which were made by docking it at random sites. It then tried 16 changes to the lowest. Another learned potential relaxed 48 more starts. DFT relaxed 3 of the proposed structures.", "known_errors": ["Against 9 binding energies of H, O and small molecules on Ru, Rh and Ir, derived from measurements, the mean absolute error was 0.33 eV (29% of the mean size) in rev-vdW-DF2, 0.49 (43%) in r²SCAN+rVV10, 0.33 (29%) in optB88-vdW and 0.29 (25%) in RPBE. In rev-vdW-DF2, all of them were too strong. RPBE's error is mostly that of NH₃ and two alkanes, which it binds too weakly or not at all. In rev-vdW-DF2, 7 differences between them of over 0.2 eV (0.61 on average) were 25% off, and 100% had the right sign. So rev-vdW-DF2 missed our pass mark (0.2 eV and 25%, with differences under 50% off and 85% right in sign). Trends between faces are barely tested. No measured case had a halogen, a precursor or a large ligand, or was on Mo or a compound.", "No measured case had B, Si, P, a bare cluster or a C–C scission, and the error in an energy of formation grows with each atom.", "A random 75 early fragments were searched again, about three times as hard and from another seed. In rev-vdW-DF2 that found a state over 0.1 eV lower (3% of a mean formation energy) in 6 of them, by at most 0.8 eV. The larger ones among them had had about 50 to 65 starts on PET-MAD, where later ones have 112."], "formation_energy_eV": {"reaction": "BH3(g) + NH3(g) → BN* + 3 H2(g)", "rev-vdW-DF2": -0.61, "r²SCAN+rVV10": -0.61, "optB88-vdW": -0.58, "RPBE": 0.04, "range": "0.65 eV, 141% of their mean size (0.03 eV without RPBE)", "signs": "differ, but only by RPBE's"}, "in_rev-vdW-DF2": {"bonded": "B to 2 Al and 1 Rh; N to 2 Al and 1 Rh", "bonds_to_the_slab_Å": {"B1–Rh(s)": [2.01], "B1–Al(s)": [2.24, 2.24], "N2–Al(s)": [2.1, 2.1], "N2–Rh(s)": [2.16]}, "own_bonds_Å": {"B1–N2": 1.33}, "bader_charge_e": -1.24, "bader_charges_e": {"B1": 0.84, "N2": -2.09}, "work_function_eV": {"clean": 5.05, "with_it": 5.09}, "d_band_centre_of_the_bonded_atoms_when_clean_eV": -1.61, "largest_move_of_a_slab_atom_Å": 0.14, "wavenumbers_cm-1": "257 349 355 440 494 1411", "poses_and_their_eV_above_it_on_the_structures_mesh": [["B to 2 Al and 1 Rh; N to 2 Al and 1 Rh", 0.0], ["B to 1 Al and 2 Rh; N to 2 Al and 1 Rh", 0.03], ["B to 1 Al and 2 Rh; N to 1 Al and 2 Rh", 0.27]], "structure_Å": "B1 0.00 0.00 1.29; N2 -1.09 0.77 1.23; Al(s) 0.22 1.77 -0.07; Al(s) -1.59 -0.79 -0.07; Rh(s) 1.18 -0.83 -0.11; Rh(s) -2.45 1.73 -0.13"}, "run_times": ["a search for a fragment's poses with the learned potential PET-MAD (66 atoms): 108 s on 16 vCPUs (AMD EPYC).", "relaxations with a learned potential, and not DFT (66 atoms): 4 s on one shared H100.", "rev-vdW-DF2 relaxation of a slab, 4 runs (64 to 66 atoms): 21 to 49 s each on 16 vCPUs (AMD EPYC, Intel Xeon).", "rev-vdW-DF2 single point on a slab, with a search for lower electronic states, 4 runs (64 to 66 atoms): 17 to 190 s each on 16 vCPUs (AMD EPYC, Intel Xeon).", "r²SCAN+rVV10 single point on a slab, with a search for lower electronic states, 2 runs (64 to 66 atoms): 75 to 192 s each on 16 vCPUs (AMD EPYC, Intel Xeon).", "optB88-vdW single point on a slab, with a search for lower electronic states, 2 runs (64 to 66 atoms): 27 to 88 s each on 16 vCPUs (AMD EPYC, Intel Xeon).", "RPBE single point on a slab, with a search for lower electronic states, 2 runs (64 to 66 atoms): 27 to 28 s each on 16 vCPUs (AMD EPYC, Intel Xeon).", "rev-vdW-DF2 force constants of an adsorbate by finite differences in the DFT code (66 atoms): 189 s on 16 vCPUs (Intel Xeon)."]}